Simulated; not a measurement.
{"formula": "Ba5Re3O15(NO3)", "space_group": "P6_3cm", "property": "point defect", "of": {"defect": "Ba vacancy", "site_is_one_of": [["Ba", "4b", "1/3", "2/3", 0], ["Ba", "6c", 0.2778, 0, 0.2464]]}, "method": {"name": "r²SCAN supercell at one k-point, searched from several starting structures in PBEsol, corrected for its size, and set against HSE06's band edges", "program": "VASP 6.6.1, with our DFT code for the band edges and the permittivity, and pydefect 0.10.1 for the correction"}, "notes": ["The remaining notes are on the crystal's structure and ground state.", "The gap in r²SCAN is typically 20 to 30% too narrow, by our tests."], "caution": "Some of these results are doubtful; see the notes after them.", "structure": {"cell": {"a": 11.281, "c": 7.697}, "sites": [["Ba", "4b", "1/3", "2/3", 0], ["Ba", "6c", 0.2778, 0, 0.2464], ["Re", "6c", 0.395, 0, 0.7977], ["N", "2a", 0, 0, 0.4136], ["O", "6c", 0.1109, 0, 0.912], ["O", "6c", 0.3036, 0, 0.6157], ["O", "12d", 0.1276, 0.5508, 0.2564], ["O", "12d", 0.1291, 0.3965, 0.9399]], "relaxed_in": "r²SCAN", "starting_structure": "a measured one from the Crystallography Open Database"}, "values": {"stable_charges": null, "transition_levels": null, "formation_energy_with_fermi_level_at_valence_band_top_eV": null, "formation_energy_with_fermi_level_in_mid_gap_eV": null}, "ground_state": {"method": "r²SCAN", "program": "our DFT code", "energy_above_hull_meV_per_atom": 0, "magnetic_order": "none"}, "notes_on_the_results": {"notes": ["By its imaginary polar vibration the perfect crystal would distort at 0 K, and these numbers are for the undistorted form.", "Charges from +2 to −2 were calculated, in a supercell of 108 atoms whose images lie 11.3 Å apart. There, at one mean-value k-point, away from Γ, VASP relaxed 16 defect structures with PBEsol, and then, with r²SCAN, the best at each charge that the defect held. A relaxation stops, often at its first step in the second functional, once it is predicted to gain under 4 meV more in the first or 8 meV in the second, and that gain is counted. One that runs out of steps may have up to 50 meV left. The size correction (after Kumagai and Oba) uses a static permittivity taken as 9.6 to 11.1 by axis. In our DFT code's perturbation theory with r²SCAN a polar vibration is imaginary, at 52i cm⁻¹, so the crystal has no static permittivity of its own, and that vibration is taken as real and very soft.", "The band edges are HSE06's, by our DFT code, 4.0 eV apart. Aligned by the mean electrostatic potential, HSE06's valence-band top lies 0.76 eV below r²SCAN's, and its conduction-band bottom 0.49 eV above r²SCAN's, whose gap is 2.72 eV with the supercell's settings. These values leave out spin–orbit coupling, which hardly changes the ground state's gap. Unless it is said below, a deep level stays put while those edges move, so its depth changes by that edge's shift.", "The defect's levels aren't settled, since at a charge of −2 a run didn't finish or didn't settle, and at a charge of 0 the whole cell rearranged. Started from the same rearrangement, the perfect supercell falls by 0.52 eV in PBEsol, so at the search's rough settings the crystal itself isn't stable.", "These further numbers aren't settled. A state at a charge of 0 isn't counted, since the whole cell rearranged. r²SCAN has only that state, and so no level. The formation energy in mid-gap is then 3.87 eV, under the conditions of growth that favour the defect most.", "The remaining notes are on the crystal's structure and ground state.", "The crystal's relaxation moved far from the starting structure."], "on_the_method": {"known_error": "This sort of defect wasn't checked systematically, but donors' levels deeper than 0.1 eV were 0.4 eV from measured ones on average, and anion vacancies' 0.6 eV; formation energies were 0.5 eV off for Schottky and Frenkel pairs, nearly all in halides, and a like calculation of neutral oxygen vacancies was 0.8 eV off."}}, "run_times": {"this_property": ["Our DFT code, HSE06 single point with band energies (54 atoms, 12 k-points, bands at 4 k-points): 4.9 min on 32 vCPUs (AMD EPYC).", "Our DFT code, r²SCAN single point with band energies (54 atoms, 36 k-points, bands at 4 k-points): 20 s on 16 vCPUs (Intel Xeon).", "Our DFT code, r²SCAN DFPT Γ-point phonons, permittivity and Born charges with their ground state (54 atoms, 36 k-points, further k-points of its own for the field's response): 10 min on 16 vCPUs (AMD EPYC).", "pydefect, finite-size charge corrections: 3 s on 4 vCPUs (AMD EPYC).", "Its runs, timed or not, include those on the perfect crystal, and any on an element, but not those behind its hull of competing phases."]}}